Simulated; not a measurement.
{"formula": "BaAu2GeSe3S", "space_group": "P1", "property": "lattice thermal conductivity", "of": {"temperature_K": 600}, "method": {"name": "the phonons' Boltzmann equation with three-phonon, four-phonon and isotope scattering, and wave-like tunnelling between branches, on forces from r²SCAN+rVV10", "program": "The DFT code, phono3py 4.13 and FourPhonon 1.3, with our own scripts for the force constants", "known_error": "In our tests near 300 K, some in PBEsol, crystals that were too anharmonic for this method or had imaginary modes came out at 0.3 to 4 times the measured value."}, "notes": ["Se and S are ordered here on sites with like surroundings, over which a real sample may mix them at random. The conductivity is the ordered model's. Scattering by disorder is left out, so the disordered alloy's may be several times lower, above all where it mixes unlike masses.", "An element's sites are numbered in the order in which the structure lists them.", "Wavevectors q are in the reciprocal axes of the conventional cell.", "The values leave out spin–orbit coupling."], "caution": "Some of these results are doubtful; see the notes after them.", "structure": {"cell": {"a": 6.605, "b": 6.539, "c": 6.601, "alpha": 77.55, "beta": 59.74, "gamma": 60.65}, "sites": [["Ba", "1a", 0, 0, 0], ["Au", "1a", 0.4775, 0.3375, 0.6877], ["Au", "1a", 0.5014, 0.6854, 0.3264], ["Ge", "1a", -0.0007, 0.5015, 0.5115], ["Se", "1a", 0.3769, 0.4917, 0.1614], ["Se", "1a", 0.6251, 0.849, 0.5204], ["Se", "1a", 0.9589, 0.1625, 0.5011], ["S", "1a", 0.0226, 0.508, 0.8376]], "relaxed_in": "r²SCAN+rVV10", "starting_structure": "a calculated one from the Open Quantum Materials Database"}, "values": {"conductivity_W_per_m_K": null}, "ground_state": {"method": "r²SCAN+rVV10", "program": "dft", "energy_above_hull_meV_per_atom": 25, "magnetic_order": "none"}, "notes_on_the_results": {"notes": ["The conductivity isn't settled, since at 600 K the calculated widths of its phonons are on average 8.5% of their frequencies, and we trust this perturbation theory only up to 8%. Without four-phonon scattering, whose calculated rates are unsure once they are so high, the mean width would be 4.3%. The fitted force constants give no imaginary phonon.", "The solution itself came to 0.49 W/(m K), as a mean over directions. That and the figures below may be far off, and count as no values. In our tests, crystals that were too anharmonic mostly came out at 0.4 to 0.9 times their measured conductivities, but CuI at 4 times. The force constants were fitted to the forces in 296 randomly displaced supercells, with Born charges found by perturbation theory with r²SCAN.", "By direction, the solution came to 0.72 W/(m K) along a, 0.45 along b and 0.47 along c, and its principal values are 0.27, 0.47 and 0.72. The lowest lies 41° from the normal to a and c.", "The heat capacity is 1.52 MJ/(m³ K). In displacements as large as classical thermal motion's, the cubic forces are 29% of the harmonic ones. The strongest bonds set that figure, which says little of a loosely held atom. Over all the modes, most of which carry little heat, the phonons' widths are on average 8.5% of their frequencies, and would be 4.3% without four-phonon scattering. Four-phonon collisions make 26% of the scattering of those that carry the heat.", "Half of the heat is carried by phonons below 23 cm⁻¹, and nine tenths below 65, in a spectrum that reaches 366 and whose widest gap runs from 316 to 356. Half is carried by free paths of over 4.5 nm, in modes that hold 1.7% of the heat capacity. Half is carried by phonons that are faster than 1.2 km/s, and half by those that live longer than 3.8 ps. These medians follow whichever modes still carry the heat, so more scattering can raise them. Those figures are of the mean over directions. In the worst one, half of the heat is carried by modes that hold 0.45% of the heat capacity, and the carriers' velocities have a median component that way of 0.84 km/s, and their lifetimes a median of 4.8 ps. In the best, those are 1.3%, 1.0 km/s and 3.4 ps.", "By frequency, in steps of 10 cm⁻¹ from zero, the shares of the heat are 12, 31, 20, 10, 6, 8, 4, 2 and 2%, with 5% above 90. By branch, counted from the lowest at each wavevector, the first 6 carry 24, 29, 20, 3, 4 and 4%, and the other 18 together 17%.", "These are the 8 modes with the largest shares of the heat on this mesh of 1,331 wavevectors, each with its number of equivalent wavevectors, its frequency, speed and lifetime, and their joint share: branch 3 at q = (1/11, 0, 1/11), ×2, 18 cm⁻¹, 3.0 km/s, 18 ps, 2.3%; branch 3 at q = (1/11, 1/11, 0), ×2, 18 cm⁻¹, 3.0 km/s, 17 ps, 2.2%; branch 2 at q = (1/11, 1/11, 0), ×2, 10 cm⁻¹, 1.7 km/s, 48 ps, 1.9%; branch 2 at q = (1/11, 0, 1/11), ×2, 10 cm⁻¹, 1.6 km/s, 45 ps, 1.7%; branch 3 at q = (1/11, 0, 0), ×2, 19 cm⁻¹, 3.0 km/s, 12 ps, 1.6%; branch 3 at q = (0, 1/11, 0), ×2, 12 cm⁻¹, 2.2 km/s, 22 ps, 1.5%; branch 2 at q = (1/11, 0, 0), ×2, 8 cm⁻¹, 1.5 km/s, 47 ps, 1.4%; branch 3 at q = (0, 0, 1/11), ×2, 13 cm⁻¹, 2.2 km/s, 19 ps, 1.4%. The modes nearest Γ also stand for the longer waves that the mesh misses, so their shares, and those of the lowest frequencies, depend on the mesh. The four-phonon rates are sampled at random, so the lifetime and share of a mode that is scattered mostly that way can be far off.", "It would be 30% higher without four-phonon scattering, the same with one isotope of each element, and 1% lower by relaxation times, which treat every collision as resisting the flow. Tunnelling between modes gives 24% of it, or 0.12 W/(m K), which is left out of the shares of the heat above. Our own correction for the longest sound waves, which phono3py's mesh samples poorly, gives 8% of the conductivity. In grains of 100 nm, whose walls scatter every phonon, it is 0.44 W/(m K), or 90% as much. That includes 0.12 W/(m K) of tunnelling, which was calculated again with the walls' scattering added to the modes' widths. Of the heat in those grains, tunnelling aside, half is carried below 25 cm⁻¹ and nine tenths below 69, and the lowest three branches carry 68%. With tunnelling, the conductivity within such a grain is 0.65 W/(m K) along a, 0.40 along b and 0.43 along c. Tunnelling isn't calculated again for the mean values without four-phonon scattering and with one isotope of each element, but is held at 0.12 W/(m K).", "By the fitted force constants, the lowest optical mode at Γ is 29 cm⁻¹, with 54% of its kinetic energy on Ba, 21% on Au (20% on Au2) and 21% on Se; and the lowest mode of the waves that double the cell, at q = (1/2, 1/2, 1/2), is 11 cm⁻¹, with 40% of its kinetic energy on Se (17% on Se1 and 15% on Se2), 35% on Au (24% on Au2 and 11% on Au1) and 11% on Ba. Under 40 cm⁻¹ the fit can be off by tens of cm⁻¹, and can hide a weak instability. A mode can be low because its atoms are heavy, so these shares needn't show which atom is held most loosely.", "At 600 K its phonons are strongly damped. Heat then also shifts their frequencies, which is left out, and can change the value by a third or more.", "In its harmonic spectrum, by frozen waves, a mode at Γ or on the zone's boundary is too soft, beside the calculation's noise, to be sure of its frequency or that it's real.", "The remaining notes are on the crystal's structure and ground state.", "At its size, the gap in r²SCAN+rVV10 is typically 20 to 40% too narrow, by our tests, and can be under half the real one."]}, "run_times": {"this_property": ["Drawing of randomly displaced supercells: 2 s on 4 vCPUs (AMD EPYC).", "r²SCAN+rVV10 single point, 212 runs: from 8 s (32 atoms, 2×2×2 k-mesh) to 22 s (24 atoms, 36 k-points) on 16 vCPUs (AMD EPYC), summing to 44 min.", "r²SCAN+rVV10 single point, 88 runs (24 atoms): from 11 s (9 k-points) to 37 s (12 k-points) on 4 vCPUs (AMD EPYC), summing to 37 min.", "r²SCAN DFPT permittivity and Born charges with their ground state (8 atoms, 6×6×6 k-mesh, further k-points of its own for the field's response): 2.4 min on 16 vCPUs (AMD EPYC).", "phono3py and FourPhonon, phonon Boltzmann transport with three-phonon scattering and randomly sampled four-phonon processes, after a fit of force constants to given forces (8 atoms, 1,331 three-phonon q-points): 14 min on 16 vCPUs (AMD EPYC).", "Together these used 19 vCPU-hours."]}}